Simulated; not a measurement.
{"formula": "Ca2B5O9Cl·H2O", "space_group": "P1", "property": "Seebeck coefficient against doping and temperature", "of": {"carriers": "holes"}, "method": {"name": "Boltzmann equation at a constant relaxation time, on HSE06's bands with spin–orbit coupling, as our own script fitted them to its levels and r²SCAN's", "program": "The DFT code and BoltzTraP2 26.3.1", "known_error": "In our only tests with gaps over 1 eV in r²SCAN, on three oxides and TiCoSb, whose gaps reach 2.2 eV, it fell short of all 14 measured coefficients, typically by a third."}, "notes": ["BoltzTraP2 interpolated the bands from 220 k-points that symmetry leaves distinct, and misses further points near the edges by about 1 meV.", "Each mass is that of one parabolic band with as many holes and the same conductivity or Seebeck coefficient.", "While one sign of carrier conducts, the coefficient depends on how the relaxation time changes with energy, and not on its length. The second set of values has scattering in proportion to the density of states, which in doped crystals missed measurements by more, nearly always falling short, and sometimes had the wrong sign.", "The highest power factor is sought among the dopings of 10¹⁷ to 10²¹ per cm³ that give the coefficient the carriers' own sign, and leave the Fermi level within 0.5 eV of the gap.", "Doping only moves the Fermi level in the static crystal's bands, which is crude at 10²¹ per cm³. Phonon drag and polarons are left out, and whether the crystal can be so doped or so heated isn't calculated.", "The remaining notes are on the crystal's structure and ground state.", "The gap in r²SCAN is typically 20 to 30% too narrow, by our tests."], "caution": "Some of these results are doubtful; see the notes after them.", "values": {"net_doping_per_cm3": [1e+18, 1e+19, 1e+20, 1e+21], "seebeck_coefficient_microvolt_per_K": {"300 K": [735, 536, 338, 140], "600 K": [776, 577, 378, 176], "900 K": [794, 596, 397, 194]}, "seebeck_coefficient_with_scattering_by_density_of_states_microvolt_per_K": {"300 K": [718, 520, 322, 125], "600 K": [762, 563, 364, 162], "900 K": [782, 584, 385, 182]}, "seebeck_coefficient_by_axis_microvolt_per_K": {"best conducting": {"300 K": [732, 534, 335, 138], "600 K": [774, 575, 376, 174], "900 K": [790, 592, 393, 190]}, "second": {"300 K": [739, 540, 342, 141], "600 K": [772, 573, 374, 170], "900 K": [788, 590, 391, 188]}, "third": {"300 K": [838, 640, 442, 245], "600 K": [871, 672, 473, 267], "900 K": [889, 691, 492, 290]}}, "conductivity_over_relaxation_time_1e18_per_ohm_m_s": {"300 K": [0.0061, 0.061, 0.6, 5.7], "600 K": [0.0047, 0.047, 0.47, 4.4], "900 K": [0.0036, 0.036, 0.35, 3.3]}, "conductivity_over_relaxation_time_by_axis_1e18_per_ohm_m_s": {"best conducting": {"300 K": [0.014, 0.14, 1.4, 13], "600 K": [0.011, 0.11, 1.0, 9.7], "900 K": [0.0079, 0.079, 0.78, 7.1]}, "second": {"300 K": [0.0042, 0.042, 0.42, 4.0], "600 K": [0.0033, 0.033, 0.33, 3.0], "900 K": [0.0024, 0.024, 0.24, 2.2]}, "third": {"300 K": [0.00021, 0.0021, 0.022, 0.28], "600 K": [0.00037, 0.0037, 0.038, 0.42], "900 K": [0.00044, 0.0044, 0.044, 0.46]}}, "fermi_level_below_the_valence_band_top_eV": {"300 K": [-0.17, -0.11, -0.05, 0.03], "600 K": [-0.38, -0.26, -0.14, -0.01], "900 K": [-0.61, -0.43, -0.25, -0.06]}, "conductivity_mass_in_electron_masses": {"300 K": [4.7, 4.7, 4.7, 4.9], "600 K": [5.9, 5.9, 6.0, 6.5], "900 K": [7.9, 7.9, 7.9, 8.6]}, "seebeck_mass_in_electron_masses": {"300 K": [6.5, 6.5, 6.4, 5.6], "600 K": [4.5, 4.4, 4.4, 3.9], "900 K": [3.4, 3.4, 3.4, 3.0]}, "highest_power_factor_over_relaxation_time_1e10_W_per_m_K2_s": {"300 K": 12, "600 K": 14, "900 K": 12}, "doping_at_that_power_factor_per_cm3": {"300 K": 6e+20, "600 K": 8e+20, "900 K": 1e+21}, "seebeck_coefficient_at_that_power_factor_microvolt_per_K": {"300 K": 180, "600 K": 194, "900 K": 198}, "gap_of_these_bands_eV": 6.92}, "structure": {"cell": {"a": 6.272, "b": 6.464, "c": 6.563, "alpha": 74.04, "beta": 61.78, "gamma": 61.38}, "sites": [["Ca", "1a", 0, 0, 0], ["Ca", "1a", 0.1036, 0.5505, 0.5541], ["H", "1a", 0.6847, 0.5184, 1.0169], ["H", "1a", 0.9235, 0.4782, 0.0678], ["B", "1a", 0.0353, 0.0987, 0.5284], ["B", "1a", 0.3916, 0.997, 0.1326], ["B", "1a", 0.5037, 0.8779, 0.463], ["B", "1a", 0.6225, 0.4296, 0.5481], ["B", "1a", 0.6338, 0.0219, 0.6832], ["O", "1a", 0.1344, 0.0335, 0.2903], ["O", "1a", 0.2446, 0.0572, 0.5883], ["O", "1a", 0.4299, 0.9968, 0.9114], ["O", "1a", 0.469, 0.6551, 0.4997], ["O", "1a", 0.5208, 0.2694, 0.5897], ["O", "1a", 0.5857, 0.9441, 0.205], ["O", "1a", 0.7011, 0.8544, 0.5295], ["O", "1a", 0.8682, 0.3576, 0.5415], ["O", "1a", 0.8796, 0.969, 0.7006], ["O", "1a", 0.8769, 0.4339, 0.9694], ["Cl", "1a", 0.2901, 0.5296, 0.0806]], "relaxed_in": "r²SCAN", "starting_structure": "a measured one from the Crystallography Open Database"}, "ground_state": {"method": "r²SCAN", "program": "dft", "energy_above_hull_meV_per_atom": 0, "magnetic_order": "none"}, "notes_on_the_results": {"notes": ["The bands are r²SCAN's, corrected by a fit to HSE06's own levels at 44 k-points. Near the edges the fit misses a point that is left out of it by about 4 meV, on average.", "The bands have a gap of 6.92 eV, against a gap of 5.81 eV in r²SCAN with spin–orbit coupling.", "Within 0.3 eV of their top, the valence bands have maxima at the zone-boundary point k = (0.5, 0.5, 0.5) (one valley) and at the zone-boundary point k = (0.5, 0.5, 0) (one valley, 0.25 eV lower). Here k is in the reciprocal axes of the conventional cell. Valleys with a barrier of under 15 meV between them count as one.", "The values without an axis are for grains of all orientations side by side. In so low a symmetry the axes are the conductivity's principal ones, which are found anew at each doping and temperature. It can conduct under 5% as well along the third as it does at best, so the coefficient there is of little use."]}, "run_times": {"this_property": ["r²SCAN+SOC single point with band energies, 5 runs (20 atoms, 4×4×4 k-mesh): from 16 s (bands at 18 k-points) to 50 s (bands at 111 k-points) on 16 vCPUs (AMD EPYC), summing to 2.8 min.", "Gaussian-process model of a hybrid's correction to the bands, 3 runs: 2 to 3 s each on 4 vCPUs (AMD EPYC), summing to 7 s.", "HSE06+SOC single point with band energies, 2 runs (20 atoms, 3×3×3 k-mesh, light settings): 2.0 min (bands at 12 k-points) and 3.0 min (bands at 18 k-points) on 16 vCPUs.", "BoltzTraP2, band interpolation and Boltzmann transport (20 atoms, 20 bands, 220 irreducible k-points): 17 s on 4 vCPUs (AMD EPYC).", "BoltzTraP2, band interpolation and search for valleys (20 atoms, 20 bands, 220 irreducible k-points): 6 s on 4 vCPUs (AMD EPYC).", "Together these used 2.1 vCPU-hours."]}}